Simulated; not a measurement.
{"material": "amorphous SiO₂/largely crystalline HfO₂ with an oxide layer of 75% Po and 25% In", "family": "dipole layers between amorphous silica and largely crystalline hafnia", "design": {"dopant": "Po", "codopant": "In", "share": 25}, "added_cations_1e14_per_cm2": {"In": 1.81, "Po": 5.44}, "method": "Learned potentials made this structure. NEP89 quenched the two films, and PET-MAD relaxed them, and then, with every mass set to 25 u, melted the middle of the stack at 5000 K, held it at 3200 K for 4.5 ps, cooled it to 1400 K in 9 ps and then to 100 K, and relaxed it. r²SCAN at 500 eV (PAW, Γ point, dipole correction) then relaxed it for up to 12 steps, towards 0.12 eV/Å. Atoms tagged 0 stayed where the potentials put them, and those tagged 2 moved as one body. The undoped stacks' and crystalline oxides' values were calculated beforehand in the DFT code, with the same PAW files. A threshold shift is the vacuum step of a blank, which is the same stack with a layer of HfO₂, less this stack's.", "check_against_measurements": "This method missed its check: for six elements, differences between mean shifts were 0.32 V off, where 0.25 was allowed and predicting no change gives 0.44. That supports a large change's direction, and not its size. The other quantities are unchecked. No measured shift was compared for In. No measured shift was compared for Po.", "limits": "There is no silicon channel, gate metal or fixed charge, and the layer was put at the interface by hand. The potentials have no explicit long-range electrostatics. PET-MAD's energies favour large dipoles more than r²SCAN's do, so it probably exaggerates differences between layers. The slab's free faces can set its gap. The melt's height is fixed by an assumed volume for each oxide, which the added thickness mostly repeats.", "note": "This is one small glass. Its step scatters from glass to glass by 0.6 to 1.2 V, depending on the layer, so only the mean of many is a prediction. A state's shares are as the DFT code divides it among the atoms, and another division would give other shares.", "zero_of_the_shifts": "The blank only adds HfO₂ to HfO₂, which should shift nothing, yet its vacuum step lies 0.26 ± 0.05 V from that of the stack with no layer, for an unknown cause. So the zero of these shifts is unsure by about that much, and those from the blank were mostly more negative than the measured ones.", "threshold_shift_of_all_cells_V": {"mean": -0.716, "standard_error": 0.068, "cells": 125, "mean_from_the_stack_with_no_layer": -0.455}, "r2SCAN": {"vacuum_step_hafnia_less_silica_eV": -0.705, "slab_gap_eV": 3.311, "highest_filled_state_shares": {"O": 0.95, "Si": 0.0, "Hf": 0.05, "Po": 0.0, "In": 0.0}, "lowest_empty_state_shares": {"O": 0.52, "Si": 0.03, "Hf": 0.04, "Po": 0.09, "In": 0.31}, "threshold_shift_V": -1.223, "largest_force_left_eV_per_angstrom": 0.249, "dopants": {"In": {"effective_coordination_number": 4.48, "oxygen_bond_angstrom": 2.138, "share_of_its_oxygens_on_Si": 0.44, "share_of_its_oxygens_on_Hf": 0.44}, "Po": {"effective_coordination_number": 4.54, "oxygen_bond_angstrom": 2.141, "share_of_its_oxygens_on_Si": 0.15, "share_of_its_oxygens_on_Hf": 0.6}}, "Si_O_Si_bridges": 45, "oxygens_on_one_Si": 6, "O_O_bonds": 0}, "structure_from_the_learned_potentials": {"cell_angstrom": [10.5, 10.5, 29.0], "elements": "O O O O Si O O Si Si Si O O Si O O O O Si Si O O O O O Si Si O Si O O O O O Si Si Si O Si Si Si Si O O O O O O Si O O O O O O O O O O Si Si Si O O Si O O Si O O O Si O O O O O Hf O O Hf O O O O Hf O O O O O O O Hf O Hf O Hf O O Hf O O Hf Hf Hf Hf O Hf Hf O O Hf O O Hf O O O O O O Hf Hf O Hf O O O O O Hf Hf Hf O O Hf O Hf O O Hf O O O O Po O Po Po O O O Po O O Po Po O O In O O O O In O O", "tags": "10110100000110001001000101100101011111111000110110010101111011101001000121111222212212211111221112221112111221121212212121112112121222221221122211111111111111111111111", "positions_angstrom": [[1.694, 6.164, 10.411], [8.428, 9.501, 7.231], [1.238, 2.556, 9.435], [3.574, 5.99, 12.186], [6.46, 1.243, 5.754], [8.35, 6.366, 11.227], [7.334, 5.438, 5.471], [0.918, 10.482, 6.268], [5.293, 10.36, 7.999], [8.407, 6.592, 5.93], [3.147, 2.494, 5.837], [7.814, 2.893, 12.983], [7.371, 7.615, 10.994], [2.041, 4.934, 5.808], [6.105, 4.55, 7.721], [6.341, 0.931, 7.347], [5.12, 0.122, 9.604], [0.314, 2.493, 8.081], [7.405, 8.448, 7.926], [1.486, 1.207, 11.783], [0.814, 1.424, 6.991], [8.409, 8.034, 5.099], [5.873, 8.886, 7.538], [1.962, 3.9, 11.694], [0.693, 5.272, 6.675], [4.989, 1.592, 10.281], [8.288, 2.56, 18.233], [3.574, 0.929, 5.882], [9.287, 2.164, 8.474], [5.428, 2.695, 9.21], [3.861, 0.274, 7.358], [3.603, 4.743, 15.986], [2.281, 0.068, 5.37], [0.611, 9.325, 9.101], [1.991, 5.561, 11.888], [9.44, 2.82, 12.592], [5.879, 7.082, 11.411], [0.52, 6.368, 9.352], [9.079, 1.195, 9.826], [8.905, 4.925, 10.816], [1.711, 10.091, 11.817], [7.872, 6.982, 7.422], [10.147, 10.115, 5.32], [5.003, 0.852, 5.084], [5.911, 1.967, 11.6], [10.43, 7.878, 9.418], [0.218, 3.897, 7.34], [6.739, 3.361, 11.859], [1.767, 9.499, 10.273], [9.927, 5.966, 5.904], [1.153, 6.205, 7.903], [4.724, 5.189, 9.951], [7.592, 0.254, 5.094], [2.966, 7.666, 15.17], [3.555, 4.084, 7.848], [7.686, 0.532, 10.296], [1.089, 6.33, 12.957], [7.627, 3.927, 10.588], [1.986, 2.474, 10.888], [6.264, 4.364, 6.089], [4.99, 5.708, 11.456], [10.085, 10.481, 9.493], [9.859, 5.236, 9.56], [4.898, 4.13, 8.762], [9.558, 1.931, 11.217], [6.743, 2.852, 5.64], [3.355, 4.049, 6.222], [6.902, 4.708, 15.53], [0.94, 9.397, 7.472], [4.732, 4.597, 5.534], [8.635, 9.6, 5.621], [7.382, 8.283, 9.538], [4.46, 9.569, 22.1], [5.979, 0.917, 19.881], [8.68, 9.59, 18.314], [8.851, 6.509, 14.191], [9.738, 4.446, 18.518], [7.229, 0.822, 23.86], [1.931, 9.567, 21.894], [0.689, 2.569, 23.482], [7.229, 7.825, 23.872], [5.728, 5.963, 17.92], [7.229, 4.318, 23.866], [4.786, 4.323, 23.909], [8.272, 6.145, 15.965], [4.786, 7.817, 23.911], [4.465, 2.571, 22.095], [5.783, 9.774, 12.545], [7.136, 7.938, 16.264], [9.993, 7.196, 16.767], [1.004, 0.462, 19.221], [3.195, 7.746, 20.298], [5.934, 2.57, 23.489], [9.708, 9.568, 22.103], [6.886, 2.66, 19.783], [8.33, 4.336, 20.222], [9.724, 1.01, 18.618], [4.787, 0.822, 23.911], [7.18, 6.078, 21.911], [5.933, 9.569, 23.492], [1.234, 4.885, 17.931], [2.019, 0.474, 15.498], [7.516, 3.053, 16.312], [0.684, 6.07, 23.485], [2.07, 2.385, 19.711], [9.632, 7.684, 18.662], [2.785, 4.321, 20.164], [3.346, 7.819, 22.38], [5.929, 6.07, 23.492], [2.966, 6.685, 17.845], [0.144, 2.788, 19.256], [8.593, 7.821, 22.393], [5.76, 4.332, 19.926], [7.179, 9.571, 21.907], [6.912, 6.055, 19.762], [4.463, 6.071, 22.092], [10.041, 4.323, 23.913], [5.941, 8.002, 19.351], [1.982, 7.823, 23.858], [8.279, 7.819, 20.278], [9.709, 6.073, 22.099], [1.914, 6.192, 19.635], [7.038, 9.765, 19.709], [8.513, 0.813, 20.25], [3.349, 4.321, 22.377], [2.993, 2.263, 17.933], [4.831, 9.656, 15.261], [1.936, 2.572, 21.894], [9.224, 4.285, 16.548], [1.982, 4.316, 23.851], [2.402, 9.539, 19.704], [3.351, 0.82, 22.377], [8.597, 4.322, 22.392], [10.042, 0.821, 23.912], [9.712, 2.573, 22.099], [0.688, 9.567, 23.484], [10.425, 6.017, 19.66], [8.599, 0.821, 22.389], [1.982, 0.817, 23.848], [5.749, 4.545, 12.297], [7.91, 10.019, 16.267], [1.933, 6.076, 21.898], [10.04, 7.818, 23.916], [7.184, 2.575, 21.905], [6.248, 9.959, 17.644], [4.224, 8.48, 13.754], [3.08, 9.744, 12.608], [1.962, 6.009, 16.168], [4.38, 4.384, 17.939], [3.407, 9.729, 17.92], [7.205, 1.221, 15.544], [10.187, 2.231, 13.843], [5.255, 8.086, 17.338], [0.953, 8.235, 19.18], [0.49, 9.567, 12.79], [3.672, 0.745, 16.569], [7.55, 0.061, 12.491], [9.661, 0.66, 16.615], [8.907, 9.62, 14.476], [9.99, 7.778, 13.226], [8.253, 6.056, 18.262], [9.757, 4.325, 12.057], [3.504, 2.016, 10.643], [3.213, 0.835, 20.341], [0.13, 0.432, 14.704], [5.9, 3.002, 17.6], [8.201, 8.632, 11.986]]}, "structure_after_r2SCAN": {"cell_angstrom": [10.5, 10.5, 29.0], "elements": "O O O O Si O O Si Si Si O O Si O O O O Si Si O O O O O Si Si O Si O O O O O Si Si Si O Si Si Si Si O O O O O O Si O O O O O O O O O O Si Si Si O O Si O O Si O O O Si O O O O O Hf O O Hf O O O O Hf O O O O O O O Hf O Hf O Hf O O Hf O O Hf Hf Hf Hf O Hf Hf O O Hf O O Hf O O O O O O Hf Hf O Hf O O O O O Hf Hf Hf O O Hf O Hf O O Hf O O O O Po O Po Po O O O Po O O Po Po O O In O O O O In O O", "tags": "10110100000110001001000101100101011111111000110110010101111011101001000121111222212212211111221112221112111221121212212121112112121222221221122211111111111111111111111", "positions_angstrom": [[1.449, 6.16, 10.515], [8.428, 9.501, 7.231], [1.243, 2.554, 9.426], [3.498, 5.987, 12.094], [6.46, 1.243, 5.754], [8.188, 6.31, 11.003], [7.334, 5.438, 5.471], [0.918, 10.482, 6.268], [5.293, 10.36, 7.999], [8.407, 6.592, 5.93], [3.147, 2.494, 5.837], [7.812, 2.987, 12.968], [7.313, 7.623, 10.945], [2.041, 4.934, 5.808], [6.105, 4.55, 7.721], [6.341, 0.931, 7.347], [5.09, 0.12, 9.598], [0.314, 2.493, 8.081], [7.405, 8.448, 7.926], [1.41, 1.142, 11.72], [0.814, 1.424, 6.991], [8.409, 8.034, 5.099], [5.873, 8.886, 7.538], [1.93, 3.852, 11.695], [0.693, 5.272, 6.675], [4.968, 1.573, 10.301], [8.135, 2.591, 17.649], [3.574, 0.929, 5.882], [9.287, 2.164, 8.474], [5.382, 2.696, 9.237], [3.861, 0.274, 7.358], [3.39, 4.592, 15.409], [2.281, 0.068, 5.37], [0.549, 9.298, 9.065], [1.912, 5.503, 11.92], [9.42, 2.898, 12.493], [5.806, 7.102, 11.399], [0.416, 6.358, 9.315], [9.04, 1.185, 9.778], [8.811, 4.906, 10.658], [1.694, 10.029, 11.728], [7.872, 6.982, 7.422], [10.147, 10.115, 5.32], [5.003, 0.852, 5.084], [5.898, 1.962, 11.61], [10.324, 7.867, 9.333], [0.218, 3.897, 7.34], [6.702, 3.366, 11.831], [1.723, 9.424, 10.203], [9.927, 5.966, 5.904], [1.153, 6.205, 7.903], [4.701, 5.233, 9.895], [7.592, 0.254, 5.094], [3.363, 7.492, 14.964], [3.555, 4.084, 7.848], [7.641, 0.54, 10.193], [1.111, 6.203, 13.126], [7.57, 3.848, 10.52], [1.964, 2.431, 10.885], [6.264, 4.364, 6.089], [4.932, 5.716, 11.408], [10.065, 10.475, 9.49], [9.755, 5.218, 9.396], [4.898, 4.13, 8.762], [9.491, 1.908, 11.192], [6.743, 2.852, 5.64], [3.355, 4.049, 6.222], [6.564, 4.609, 14.999], [0.94, 9.397, 7.472], [4.732, 4.597, 5.534], [8.635, 9.6, 5.621], [7.306, 8.331, 9.517], [4.269, 9.618, 21.52], [5.775, 0.959, 19.313], [8.494, 9.642, 17.852], [8.52, 6.375, 13.721], [9.56, 4.505, 17.932], [7.038, 0.872, 23.28], [1.74, 9.616, 21.314], [0.498, 2.618, 22.902], [7.038, 7.874, 23.292], [5.686, 5.976, 17.246], [7.038, 4.367, 23.286], [4.594, 4.372, 23.328], [7.782, 6.111, 15.48], [4.594, 7.866, 23.331], [4.273, 2.62, 21.515], [5.83, 9.768, 12.352], [6.732, 7.959, 15.573], [9.483, 7.663, 15.979], [0.789, 0.509, 18.771], [2.971, 7.806, 19.734], [5.743, 2.619, 22.909], [9.516, 9.618, 21.523], [6.723, 2.661, 19.205], [8.171, 4.399, 19.617], [9.54, 1.083, 18.119], [4.596, 0.871, 23.331], [6.989, 6.127, 21.331], [5.741, 9.618, 22.912], [0.997, 5.028, 17.31], [2.073, 0.583, 15.119], [7.348, 2.99, 15.718], [0.493, 6.119, 22.905], [1.898, 2.425, 19.173], [9.482, 7.767, 18.02], [2.65, 4.368, 19.54], [3.155, 7.868, 21.8], [5.737, 6.119, 22.912], [3.014, 6.538, 17.399], [0.002, 2.859, 18.641], [8.402, 7.87, 21.813], [5.612, 4.382, 19.315], [6.988, 9.62, 21.327], [6.78, 6.122, 19.186], [4.272, 6.121, 21.512], [9.85, 4.372, 23.333], [5.736, 7.971, 18.9], [1.791, 7.872, 23.278], [8.157, 7.86, 19.679], [9.518, 6.122, 21.519], [1.736, 6.242, 19.067], [6.807, 9.766, 19.179], [8.274, 0.9, 19.691], [3.158, 4.37, 21.797], [2.865, 2.364, 17.427], [4.71, 9.757, 14.909], [1.744, 2.621, 21.314], [8.936, 4.362, 15.992], [1.791, 4.366, 23.271], [2.194, 9.588, 19.153], [3.16, 0.869, 21.797], [8.406, 4.371, 21.812], [9.851, 0.87, 23.331], [9.52, 2.622, 21.519], [0.496, 9.616, 22.904], [10.243, 6.105, 19.075], [8.408, 0.87, 21.809], [1.791, 0.867, 23.268], [5.687, 4.542, 12.222], [7.744, 9.886, 15.87], [1.742, 6.125, 21.318], [9.849, 7.867, 23.336], [6.993, 2.624, 21.325], [6.089, 9.93, 17.173], [4.386, 8.552, 13.395], [3.138, 9.765, 12.378], [1.982, 5.999, 15.599], [4.283, 4.402, 17.42], [3.276, 9.805, 17.423], [7.101, 1.085, 15.03], [10.221, 2.36, 13.729], [4.93, 8.077, 16.851], [0.876, 8.241, 18.351], [0.565, 9.45, 12.772], [3.706, 0.86, 16.173], [7.606, 0.049, 12.37], [9.551, 0.627, 16.178], [8.83, 9.666, 14.086], [9.867, 7.803, 13.484], [8.148, 6.171, 17.65], [9.742, 4.361, 11.871], [3.486, 1.974, 10.697], [3.044, 0.873, 19.757], [0.165, 0.492, 14.433], [5.741, 2.917, 17.037], [8.188, 8.614, 11.889]]}, "run_times": ["melt and quench of 2 cells with the learned potential PET-MAD, 64 runs (167 atoms): 2,156 to 4,934 s each on 4 vCPUs (AMD EPYC, Intel Xeon).", "r²SCAN relaxation, 125 runs (167 atoms): 555 to 2,486 s each on 16 vCPUs (AMD EPYC, Intel Xeon).", "HSE06 single point, 4 runs (167 atoms): 668 to 1,699 s each on 16 vCPUs (AMD EPYC, Intel Xeon)."]}